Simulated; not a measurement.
{"film": "amorphous InGaZnO₄ of low density (5.53 g/cm³)", "defect": "two H in an oxygen vacancy", "method": "Plane-wave PAW DFT in VASP 6.6.1, with the potentials In_d, Ga_d_GW, Zn, O and H, at 450 eV, in a periodic amorphous cell of about 72 metal atoms, made self-consistent at the one k-point (¼, ¼, ¼). Each run begins with a rough one in PBEsol, which in a charged cell gives a BRMIX warning, as it starts from neutral atoms. Every run is a single point at a structure that r²SCAN relaxed in our DFT code, in a cell that a learned potential had quenched. A defect's structure is a minimum from a search about one site. It needn't be the lowest there, nor its charge the stable one. The cell has one defect for about 100 O, and a uniform background cancels any charge. Its O are matched to the perfect film's by the least movement, which also names any vacant site, and a distance from the defect is from the nearest of that site and its H. r²SCAN and LAK are meta-GGAs, and HSE06 is a screened hybrid. A quadrupole coupling, as NMR sees it, is C_Q = eQV_zz/h, where V_zz is the largest principal value in size of the electric field gradient at the nucleus, with the atoms at rest and no spin. η is that tensor's asymmetry, from 0 to 1, and near 1 the sign of C_Q means little. Q is 2.85783 for ²H, −25.58 for ¹⁷O, 772 for ¹¹⁵In, 107 for ⁷¹Ga and 122 for ⁶⁷Zn, in mb (Pyykkö, Mol. Phys. 116, 1328, 2018), the last good to 8%. The cores are frozen, so their polarisation is left out. The atoms described are any H, any hydroxyl's O, the nearest metal to any H on metal and, where electrons are trapped, the nearby metal or pair of metals whose spheres gain most s electrons in r²SCAN. Beside an H, those must also match the metals that hold the electrons in our DFT code. If that leaves no O or no metal, the most changed one is added, which is that within 4 Å whose 1s level the defect moves most, up or down. In, Ga and Zn count as bonded to O within 2.65, 2.35 and 2.5 Å, and to H within 2.45, 2.2 and 2.25, and H to O within 1.3.", "film's_making": "The film is modelled by 8 cubic, periodic and stoichiometric cells of 168 atoms, with no surface and no hydrogen of their own. A learned potential cooled each from a melt, at 10 K/ps from 1,900 to 700 K, in a swollen box that it then released, which left it less dense, with wider voids. r²SCAN relaxed the cells to zero pressure, though a cube keeps a shear stress of about 1 GPa, and aged them: it put a vacancy (neutral, and +2) or a proton at each O, or a hydride beside each metal atom, relaxed, undid that and relaxed again, and kept any form that was over 0.04 eV lower with no O–O or metal–metal bond. A wider search can still find lower ones. A sputtered or ALD film isn't made so, and its structure may differ.", "known_errors": "Against PySCF's r²SCAN with all electrons in 11 small molecules, the gradients at In, Ga and Zn were on average 10 to 12% too small with the usual potentials, and 2 to 4% with semicore ones, which free the next s and p shells. With either they were about 4% too small at O, and 3% too large at H. In four cells of amorphous InGaZnO₄, semicore potentials raised In's by 10%, Ga's by 9% and Zn's by 4%. No value here is corrected for that. In five defects' cells with the usual potentials, a cutoff of 600 eV or four k-points moved an element's in r²SCAN by under 1% on average. No larger cell was tried, and no second code has repeated a film.", "lab_check": "Against seven measured couplings of Zn, Ga and O in crystalline oxides and hydroxides, r²SCAN's median miss was 20%, which misses our bar of 15%, LAK's 20% and HSE06's 18%. r²SCAN's were 20 to 26% too small at three Ga, 43% at the one Zn, and up to 17% too large at three O. With semicore potentials, which we tried afterwards, its median miss was 18%. We found none at In or H, or in a film.", "series": "Quadrupole couplings: pairs of H in oxygen vacancies in amorphous InGaZnO₄ of low density (5.53 g/cm³)", "cell": {"name": "cell 1, site 111", "atoms_with_no_defect": "In24 Ga24 Zn24 O96", "side_Å": 13.11, "film's_density_g/cm³": 5.53}, "charge": "0", "hydrogen_is": "two H on metals", "metals_about_the_vacant_site_in_the_perfect_film": "InGa2", "atoms_within_4_Å_of_the_defect_or_described_below,_by_their_numbers_in_this_cell,_xyz_in_Å": "the vacant site: 0.32 0.13 -0.18; H 167: 0.00 0.00 0.00; H 168: -2.68 -3.41 -1.81; Ga 35: 0.70 -1.37 0.38; Ga 33: -2.37 -2.79 -3.31; Zn 61: -1.65 -3.91 -0.48; In 12: -0.47 0.28 -2.21; O 125: 1.30 -0.78 -2.18; O 122: 0.34 2.12 -1.57; Ga 29: 1.57 2.32 -0.25; O 139: -0.05 -1.68 2.07; O 90: -3.83 -1.70 -3.67; O 121: -0.34 -4.26 -3.10; O 154: 2.53 -1.52 0.43; O 134: -0.02 -2.82 -0.58; O 112: -0.84 -1.68 -3.30; Zn 51: 2.97 -0.53 -1.23; O 94: -2.15 1.61 1.21; O 105: 3.11 1.20 -0.20; O 80: -5.14 -2.10 -0.73; O 148: -1.30 -5.79 -0.60; O 95: -2.47 0.32 -1.73; O 102: -2.64 -3.52 1.23; O 114: 0.83 2.68 1.42; O 159: -2.24 -3.77 -4.87; Ga 36: 0.55 -2.78 -2.37; O 127: 2.03 0.08 2.71; In 23: -0.92 -6.18 -2.62; In 8: -4.41 -0.51 -2.00; Zn 62: -4.27 -2.33 1.02; Zn 54: -2.86 1.87 -0.58; Ga 40: -1.00 3.02 1.47; Ga 41: 1.02 -1.17 3.49; In 16: 3.81 -0.37 1.69", "nuclei": [{"nucleus": "²H of atom 167", "is": "an H on metal", "neighbours_(and_how_many_O_each_metal_has)": "Ga at 1.58 Å (3 O), In at 2.28 Å (5 O); nearest O at 2.66 and 2.66 Å", "C_Q_MHz": {"r²SCAN": 0.07, "LAK": 0.073, "HSE06": 0.071}, "η": {"r²SCAN": 0.17, "LAK": 0.16, "HSE06": 0.17}}, {"nucleus": "²H of atom 168", "is": "an H on metal", "neighbours_(and_how_many_O_each_metal_has)": "Ga at 1.65 Å (3 O), Zn at 1.76 Å (3 O); nearest O at 2.78 and 2.80 Å", "C_Q_MHz": {"r²SCAN": 0.074, "LAK": 0.077, "HSE06": 0.077}, "η": {"r²SCAN": 0.19, "LAK": 0.18, "HSE06": 0.18}}, {"nucleus": "¹⁷O of atom 121", "is": "the most changed O within 4 Å", "neighbours_(and_how_many_O_each_metal_has)": "Ga at 1.87 Å (5 O), In at 2.06 Å (5 O), In at 2.22 Å (5 O)", "from_the_defect_Å": 2.8, "in_the_perfect_film": "Ga at 1.84 Å (4 O), Zn at 1.98 Å (4 O), In at 2.17 Å (5 O), Ga at 2.27 Å (5 O)", "moved_from_there_Å": 1.46, "in_the_perfect_film_in_r²SCAN": {"C_Q_MHz": -2.98, "η": 0.47}, "C_Q_MHz": {"r²SCAN": 4.12, "LAK": 3.82, "HSE06": 4.33}, "η": {"r²SCAN": 0.57, "LAK": 0.57, "HSE06": 0.57}}, {"nucleus": "⁷¹Ga of atom 35", "is": "the nearest metal to an H on metal", "neighbours": "O at 1.84, 1.88 and 1.88 Å; H at 1.58 Å; nearest metal Zn at 2.91 Å", "from_the_defect_Å": 1.58, "in_the_perfect_film": "O at 1.81, 1.83, 1.85 and 1.86 Å; nearest metal Zn at 2.85 Å", "moved_from_there_Å": 0.19, "in_the_perfect_film_in_r²SCAN": {"C_Q_MHz": 12.6, "η": 0.4}, "C_Q_MHz": {"r²SCAN": -18.6, "LAK": -18.4, "HSE06": -19.1}, "η": {"r²SCAN": 0.84, "LAK": 0.85, "HSE06": 0.84}}, {"nucleus": "⁷¹Ga of atom 33", "is": "the nearest metal to an H on metal", "neighbours": "O at 1.84, 1.86 and 1.89 Å; H at 1.65 Å; nearest metal Zn at 2.86 Å", "from_the_defect_Å": 1.65, "in_the_perfect_film": "O at 1.80, 1.84, 1.84 and 1.90 Å; nearest metal Zn at 2.83 Å", "moved_from_there_Å": 0.16, "in_the_perfect_film_in_r²SCAN": {"C_Q_MHz": -22.5, "η": 0.52}, "C_Q_MHz": {"r²SCAN": -9.3, "LAK": -9.3, "HSE06": -9.5}, "η": {"r²SCAN": 0.65, "LAK": 0.64, "HSE06": 0.72}}], "other_atoms_within_4_Å": {"columns": "the atom (and its neighbours), its distance from the defect in Å, C_Q in MHz in the perfect film in r²SCAN, the same here in r²SCAN, LAK and HSE06, and η here in r²SCAN", "rows": ["Zn 61 (3 O and 1 H, was 4 O) 1.76 25.7 12.9 12.9 -13.1 0.97", "In 12 (5 O and 1 H, was 6 O) 2.19 -158 291 289 305 0.84", "O 125 (InGaZn2) 2.41 -1.01 -2.30 -2.07 -2.45 0.42", "O 122 (InGaZn) 2.42 4.62 5.25 4.81 5.49 0.71", "Ga 29 (4 O) 2.52 14.0 18.0 18.0 18.7 0.63", "O 139 (Ga3) 2.67 4.99 5.17 4.78 5.39 0.22", "O 90 (InGaZn) 2.78 5.53 5.32 4.84 5.56 0.43", "O 154 (InGaZn) 2.82 -3.86 -4.39 -4.20 -4.59 0.51", "O 134 (Ga2Zn) 2.88 4.78 4.82 4.49 5.03 0.10", "O 112 (InGa2Zn) 2.93 2.32 2.40 2.28 2.46 0.47", "Zn 51 (4 O) 2.93 -14.0 -12.7 13.1 13.2 1.00", "O 94 (Ga2Zn) 2.95 5.57 5.40 4.99 5.55 0.77", "O 105 (In2GaZn) 2.98 2.92 3.13 2.83 3.34 0.68", "O 80 (In2Zn) 2.99 5.77 5.82 5.52 5.97 0.30", "O 148 (InGaZn) 3.01 4.20 4.93 4.52 5.15 0.65", "O 95 (In2Zn2) 3.04 -3.99 -4.60 -4.29 -4.88 0.38", "O 102 (GaZn3) 3.05 -1.25 -1.46 -1.37 -1.57 0.84", "O 114 (InGa2) 3.05 4.22 3.40 3.16 3.54 0.64", "O 159 (InGaZn) 3.11 -5.04 -4.22 -4.03 -4.40 0.83", "Ga 36 (5 O) 3.34 -20.7 20.1 20.2 20.8 0.89", "O 127 (In2Ga) 3.36 4.54 4.73 4.36 4.95 0.73", "In 23 (5 O) 3.38 -182 160 157 168 0.32", "In 8 (6 O) 3.38 -169 -148 -146 -155 0.53", "Zn 62 (4 O) 3.43 12.7 14.5 14.6 14.8 0.51", "Zn 54 (4 O) 3.47 -15.7 -13.5 -13.7 -14.1 0.54", "Ga 40 (4 O) 3.50 12.7 12.4 12.3 12.8 0.70", "Ga 41 (4 O) 3.82 -10.6 -10.8 -10.8 -11.2 0.46", "In 16 (6 O) 3.99 228 215 213 226 0.34"]}, "run_times": ["r²SCAN ground state, with core levels and field gradients, in VASP, 2 runs (168 to 169 atoms): 737 to 1,008 s each on 16 vCPUs (AMD EPYC).", "LAK ground state, with core levels and field gradients, in VASP (169 atoms): 2,423 s on 16 vCPUs (AMD EPYC).", "HSE06 ground state, with core levels and field gradients, in VASP (169 atoms): 2,576 s on 16 vCPUs (Intel Xeon)."]}